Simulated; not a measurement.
{"formula": "Y3GaS6", "space_group": "Cmc2_1", "property": "surface energy and band edges", "of": {"face": "(0 1 0)", "termination": "2 S, with S at 0.15 Å beneath it as cut"}, "method": {"name": "r²SCAN on a slab, with HSE06 for the band edges that are marked so", "program": "dft", "known_error": "In our tests on ten faces, ionisation energies were on average 0.4 eV off in HSE06 and 0.8 in r²SCAN, and up to 1.1 and 1.7 too low (MgO), and seven faces' affinities 0.3 and 0.4 eV off on average, and up to 0.9 and 1.2; the surface energy is untested."}, "notes": ["The band edges are the crystal's own, and leave out the face's states in the gap.", "The cut breaks 17.4 Y–S (2.72 to 2.96 Å) bonds per nm², for the two new faces together.", "The slab is bare and stoichiometric. A learned potential (PET-OMat) chose its cut and starting positions, from which r²SCAN relaxed it, with its middle held. A reconstruction may have been missed.", "The remaining notes are on the crystal's structure and ground state.", "The gap in r²SCAN is typically 20 to 30% too narrow, by our tests."], "values": {"surface_energy_J_per_m2": 0.93, "ionisation_energy_eV": 7.14, "electron_affinity_eV": 4.63, "ionisation_energy_hse06_eV": 7.56, "electron_affinity_hse06_eV": 4.46, "gap_at_face_eV": 1.39, "filled_surface_states_above_valence_top_eV": 1.12, "tensile_surface_stress_averaged_over_directions_N_per_m": -0.7, "outer_atoms_move_out_from_slab_middle_A": {"S": 0.21}}, "structure": {"cell": {"a": 10.694, "b": 13.287, "c": 6.451}, "sites": [["Y", "4a", 0, 0.0984, 0], ["Y", "8b", 0.185, 0.4002, 0.0875], ["Ga", "4a", 0, 0.2996, 0.6251], ["S", "4a", 0, 0.2832, 0.2758], ["S", "4a", 0, 0.459, 0.7691], ["S", "8b", 0.1626, 0.03, 0.2928], ["S", "8b", 0.1647, 0.2331, 0.8025]], "relaxed_in": "r²SCAN", "starting_structure": "a calculated one from the Materials Project", "slab": {"atoms": 60, "thickness_A": 19.9, "surface_cell": {"a": 6.45, "b": 10.69, "gamma": 90.0}}}, "ground_state": {"method": "r²SCAN", "program": "dft", "energy_above_hull_meV_per_atom": 0, "magnetic_order": "none"}, "run_times": {"this_property": ["The learned potential PET-OMat, first guess at the structure, which DFT may not use (20 atoms): 14 s on 4 vCPUs (Intel Xeon).", "The learned potential PET-OMat, screening and relaxations of candidate slabs, 4 runs (at most 128 atoms): from 67 s (1 face) to 7.2 min (13 faces) on 16 vCPUs, summing to 13 min.", "r²SCAN relaxation in a fixed cell, 8 runs (cell with vacuum): from 19 s (40 atoms, 6 k-points, 4 steps) to 53 s (60 atoms, 6 k-points, 4 steps) on 16 vCPUs, summing to 4.3 min.", "r²SCAN single point, 16 runs: from 12 s (40 atoms, 12 k-points, cell with vacuum) to 8.2 min (200 atoms, 4 k-points, cell with vacuum) on 16 vCPUs, summing to 29 min.", "r²SCAN single point, 8 runs: from 18 s (20 atoms, 32 k-points) to 42 s (40 atoms, 4 k-points, cell with vacuum) on 4 vCPUs, summing to 4.7 min.", "r²SCAN single point (200 atoms, 16 k-points, cell with vacuum): 12 min on 32 vCPUs (AMD EPYC).", "r²SCAN single point with band energies, 4 runs (60 atoms, cell with vacuum): from 41 s (8 k-points, bands at 14 k-points) to 1.8 min (6 k-points, bands at 17 k-points) on 16 vCPUs, summing to 4.6 min.", "r²SCAN single point with band energies, 2 runs (20 atoms, bands at 1 k-point): 8 s (16 k-points) and 12 s (36 k-points) on 4 vCPUs (AMD EPYC).", "HSE06 single point with band energies (20 atoms, 36 k-points, bands at 3 k-points): 22 s on 32 vCPUs (AMD EPYC).", "HSE06 single point, 4 runs (40 atoms, 4 k-points, cell with vacuum): 28 to 92 s each on 16 vCPUs, summing to 3.8 min.", "Together these used 22 vCPU-hours.", "These runs were for 7 cuts of its faces together."]}}